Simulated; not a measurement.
{"formula": "C14H12N2O4", "space_group": "P-1", "property": "orbital make-up of the electronic states", "method": {"name": "r²SCAN+rVV10, with Löwdin's projections of the states", "program": "our DFT code", "known_error": "In our tests on 61 crystals, our DFT code and VASP agreed within 0.05 eV on a centre and 1 point on a share nine times in ten, but another choice of orbitals often changes a share by 10 to 60% of itself, and typically moves a centre by 0.1 eV, or by 0.3 for an early metal's d and 0.7 for a metal's p."}, "notes": ["Our DFT code projects the states on free atoms' orbitals, made orthogonal by Löwdin's method, and our own script averages over energy, so counts and shares are approximate.", "A shell's centre is the mean energy of the middle 80% of its filled states, over all its element's atoms, and its marks are the means around their 10% and 90% points. Its count includes its share of the bonds, so a formally empty shell has one too.", "Energies are from the valence-band top, and states are counted down to −12 eV. A shell may have gaps between its marks, so its centre is a mean and needn't be a level. Weight in a distant band can pull a mark far out, and the centre too.", "The shares of the highest filled and the lowest empty state are means over any states that are degenerate with them. Those within 0.3 eV can differ, since a flatter band nearby can outweigh that state.", "The rest of the states lies in shells that aren't named, such as most elements' outer s, or in no orbital, as between the atoms.", "The remaining notes are on the crystal's structure and ground state.", "In a crystal of molecules, the gap in r²SCAN+rVV10 was typically 35 to 45% narrower than by G₀W₀ in our tests."], "caution": "Some of these results are doubtful; see the notes after them.", "values": {"filled_shells": {"C 2p": {"electrons_per_atom": 2.6, "centre_eV": -4.72, "lower_mark_eV": -9.2, "upper_mark_eV": -1.0}, "H 1s": {"electrons_per_atom": 0.6, "centre_eV": -5.22, "lower_mark_eV": -10.1, "upper_mark_eV": -2.8}, "O 2p": {"electrons_per_atom": 4.6, "centre_eV": -4.3, "lower_mark_eV": -8.7, "upper_mark_eV": -1.5}, "N 2p": {"electrons_per_atom": 3.6, "centre_eV": -2.92, "lower_mark_eV": -8.7, "upper_mark_eV": -0.2}}, "shares_within_0.3_eV_of_the_valence_band_top_percent": {"C 2p": 59, "N 2p": 31, "H 1s": 2, "O 2p": 1, "the rest": 7}, "shares_within_0.3_eV_of_the_conduction_band_bottom_percent": {"C 2p": 62, "N 2p": 20, "O 2p": 14, "H 1s": 1, "the rest": 4}, "shares_of_the_highest_filled_state_percent": {"C 2p": 88, "N 2p": 8, "H 1s": 2, "O 2p": 1, "the rest": 1}, "shares_of_the_lowest_empty_state_percent": {"C 2p": 58, "N 2p": 26, "O 2p": 11, "H 1s": 1, "the rest": 5}}, "structure": {"cell": {"a": 3.69, "b": 7.848, "c": 10.603, "alpha": 73.91, "beta": 86.92, "gamma": 80.39}, "sites": [["C", "2i", -0.014, 0.4549, 0.2185], ["C", "2i", 0.0593, 0.6917, 0.675], ["C", "2i", 0.1057, 0.2105, 0.8777], ["C", "2i", 0.112, 0.1216, 0.3263], ["C", "2i", 0.1632, 0.3736, 0.7729], ["C", "2i", 0.3596, 0.353, 0.6614], ["C", "2i", 0.3972, 0.5069, 0.5608], ["H", "2i", 0.0962, 0.9651, 0.6642], ["H", "2i", 0.1546, 0.8805, 0.9646], ["H", "2i", 0.1415, 0.4355, 0.1327], ["H", "2i", 0.2733, 0.1177, 0.2378], ["H", "2i", 0.2898, 0.0643, 0.4117], ["H", "2i", 0.4775, 0.2218, 0.6512], ["O", "2i", 0.1126, 0.7606, 0.026], ["O", "2i", 0.2506, 0.0597, 0.8716], ["N", "2i", 0.2483, 0.6717, 0.5675]], "relaxed_in": "r²SCAN+rVV10", "starting_structure": "a measured one from the Crystallography Open Database"}, "ground_state": {"method": "r²SCAN+rVV10", "program": "our DFT code", "energy_above_hull_meV_per_atom": 181, "magnetic_order": "none"}, "notes_on_the_results": {"notes": ["What a shell has below the lowest energy that is counted, as in the 2s bands of N, O and F, is left out, so its count can be short. That limit may run through a band here, so the marks and centres of H 1s may depend on it.", "The remaining notes are on the crystal's structure and ground state.", "Its volume ends 6% smaller than in the measured structure from which it began. The calculation leaves out thermal and zero-point expansion."]}, "run_times": {"this_property": ["Our DFT code, r²SCAN+rVV10 single point with density of states (32 atoms, 84 k-points, 720-point k-mesh for the density of states): 96 s on 16 vCPUs (Intel Xeon)."]}}